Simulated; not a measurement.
{"material": "amorphous SiO₂/largely crystalline HfO₂ with an oxide layer of 50% Ca and 50% Zr", "family": "dipole layers between amorphous silica and largely crystalline hafnia", "design": {"dopant": "Zr", "codopant": "Ca", "share": 50}, "added_cations_1e14_per_cm2": {"Ca": 3.63, "Zr": 3.63}, "method": "Learned potentials made this structure. NEP89 quenched the two films, and PET-MAD relaxed them, and then, with every mass set to 25 u, melted the middle of the stack at 5000 K, held it at 3200 K for 4.5 ps, cooled it to 1400 K in 9 ps and then to 100 K, and relaxed it. r²SCAN at 500 eV (PAW, Γ point, dipole correction) then relaxed it for up to 12 steps, towards 0.12 eV/Å. Atoms tagged 0 stayed where the potentials put them, and those tagged 2 moved as one body. The undoped stacks' and crystalline oxides' values were calculated beforehand in the DFT code, with the same PAW files. A threshold shift is the vacuum step of a blank, which is the same stack with a layer of HfO₂, less this stack's.", "check_against_measurements": "This method missed its check: for six elements, differences between mean shifts were 0.32 V off, where 0.25 was allowed and predicting no change gives 0.44. That supports a large change's direction, and not its size. The other quantities are unchecked. No measured shift was compared for Ca. No measured shift was compared for Zr.", "limits": "There is no silicon channel, gate metal or fixed charge, and the layer was put at the interface by hand. The potentials have no explicit long-range electrostatics. PET-MAD's energies favour large dipoles more than r²SCAN's do, so it probably exaggerates differences between layers. The slab's free faces can set its gap. The melt's height is fixed by an assumed volume for each oxide, which the added thickness mostly repeats.", "note": "This is one small glass. Its step scatters from glass to glass by 0.6 to 1.2 V, depending on the layer, so only the mean of many is a prediction. A state's shares are as the DFT code divides it among the atoms, and another division would give other shares.", "zero_of_the_shifts": "The blank only adds HfO₂ to HfO₂, which should shift nothing, yet its vacuum step lies 0.26 ± 0.05 V from that of the stack with no layer, for an unknown cause. So the zero of these shifts is unsure by about that much, and those from the blank were mostly more negative than the measured ones.", "threshold_shift_of_all_cells_V": {"mean": -0.482, "standard_error": 0.075, "cells": 127, "mean_from_the_stack_with_no_layer": -0.213}, "r2SCAN": {"vacuum_step_hafnia_less_silica_eV": -1.448, "slab_gap_eV": 3.979, "highest_filled_state_shares": {"O": 0.94, "Si": 0.0, "Hf": 0.04, "Ca": 0.01, "Zr": 0.01}, "lowest_empty_state_shares": {"O": 0.36, "Si": 0.01, "Hf": 0.09, "Ca": 0.0, "Zr": 0.54}, "threshold_shift_V": -0.329, "largest_force_left_eV_per_angstrom": 0.098, "dopants": {"Ca": {"effective_coordination_number": 5.44, "oxygen_bond_angstrom": 2.388, "share_of_its_oxygens_on_Si": 0.52, "share_of_its_oxygens_on_Hf": 0.71}, "Zr": {"effective_coordination_number": 4.81, "oxygen_bond_angstrom": 2.062, "share_of_its_oxygens_on_Si": 0.41, "share_of_its_oxygens_on_Hf": 0.65}}, "Si_O_Si_bridges": 40, "oxygens_on_one_Si": 16, "O_O_bonds": 0}, "structure_from_the_learned_potentials": {"cell_angstrom": [10.5, 10.5, 29.0], "elements": "O O Si O Si Si Si O O O O Si O O O O O O O Si O Si O Si O Si Si O O Si O Si O O O O O Si O O Si O Si Si O O Si O O O O Si Si O O O Si O Si O O O O O O O O Si O Si Si O O O O O Hf O O Hf Hf Hf O O Hf O O O O O Hf O O Hf Hf Hf Hf O O O O O Hf O Hf O O O Hf O O O O O O O Hf Hf Hf Hf Hf O Hf Hf O O O O O O Hf O O Hf O O O Hf O O Hf O O O O O O O Ca O O Zr Zr O O Ca O Zr O O Ca O Ca Zr", "tags": "10101110010010010110101010010010010000111011101000000100111001110110001011212111111121122221121212111121122121122222111111212111111121111221111111111111111111111111", "positions_angstrom": [[3.56, 1.082, 9.763], [4.858, 1.587, 7.513], [4.935, 6.809, 9.397], [4.294, 5.002, 6.591], [0.885, 3.112, 11.194], [2.685, 0.641, 11.048], [6.361, 8.363, 16.559], [9.667, 4.363, 5.995], [8.791, 8.791, 8.139], [2.118, 4.137, 11.02], [9.619, 6.216, 7.659], [8.195, 3.984, 6.616], [4.27, 5.73, 10.407], [8.882, 0.385, 5.044], [7.023, 5.058, 6.26], [10.367, 3.458, 9.968], [2.601, 3.229, 5.78], [8.619, 3.267, 14.306], [8.085, 2.404, 10.657], [2.325, 1.642, 5.88], [3.591, 1.118, 12.293], [7.65, 1.052, 5.89], [2.398, 9.548, 11.153], [9.894, 7.629, 8.395], [5.541, 9.725, 12.257], [5.708, 5.776, 6.848], [1.197, 8.036, 6.119], [2.151, 6.759, 11.414], [0.794, 8.129, 7.717], [0.125, 5.529, 6.565], [5.625, 8.046, 10.192], [8.999, 10.402, 8.145], [2.305, 1.253, 7.483], [9.726, 8.551, 15.056], [0.942, 1.291, 5.138], [7.701, 0.554, 7.442], [5.988, 5.991, 8.436], [3.509, 1.893, 8.39], [7.136, 10.343, 10.432], [7.654, 8.07, 11.741], [3.061, 5.395, 11.48], [0.524, 9.231, 5.267], [6.486, 9.032, 11.136], [5.104, 0.687, 12.827], [0.13, 3.258, 12.628], [8.339, 3.732, 8.213], [10.176, 2.867, 14.172], [3.242, 3.494, 8.4], [4.696, 9.592, 6.956], [5.389, 7.23, 6.186], [7.774, 2.646, 5.837], [4.857, 0.524, 6.255], [4.173, 8.086, 6.864], [8.364, 4.99, 10.726], [3.883, 7.493, 8.358], [3.593, 0.827, 5.271], [8.768, 3.675, 9.795], [3.016, 7.636, 16.095], [2.111, 8.226, 12.125], [1.544, 5.079, 7.225], [6.196, 0.616, 5.356], [0.706, 3.583, 15.216], [5.975, 2.009, 12.719], [10.029, 7.36, 9.968], [0.556, 6.672, 5.498], [9.419, 0.475, 9.59], [3.649, 4.982, 12.909], [10.387, 0.167, 5.624], [2.803, 8.039, 6.003], [2.924, 4.26, 6.995], [8.43, 0.764, 10.838], [10.269, 0.291, 7.234], [5.043, 2.86, 20.549], [8.454, 1.188, 21.123], [6.0, 4.6, 22.132], [10.486, 3.514, 18.009], [1.725, 6.346, 23.109], [4.876, 6.368, 20.745], [3.253, 0.692, 19.302], [0.719, 6.335, 19.872], [4.769, 9.898, 18.48], [10.089, 2.806, 19.897], [5.219, 2.614, 16.114], [8.41, 8.094, 21.136], [9.41, 1.098, 22.887], [5.658, 1.3, 18.549], [8.361, 4.966, 16.541], [5.998, 1.1, 22.139], [8.196, 2.848, 23.234], [3.054, 8.098, 23.07], [6.888, 6.352, 21.514], [3.78, 10.13, 16.827], [6.253, 4.22, 17.771], [1.725, 9.844, 23.112], [3.981, 8.092, 21.272], [6.888, 2.849, 21.514], [7.634, 0.769, 18.093], [8.194, 6.342, 23.229], [3.81, 4.649, 19.088], [1.624, 9.677, 14.788], [8.083, 2.851, 19.289], [0.484, 1.126, 19.423], [9.412, 4.598, 22.874], [8.129, 1.882, 16.605], [4.494, 2.938, 17.915], [3.05, 1.096, 23.06], [10.473, 2.84, 22.171], [3.292, 8.339, 19.244], [6.888, 9.85, 21.517], [8.391, 4.556, 21.089], [2.394, 6.436, 21.19], [8.194, 9.844, 23.24], [10.472, 6.345, 22.173], [10.472, 9.844, 22.182], [5.998, 8.1, 22.141], [0.685, 4.593, 23.947], [4.0, 4.543, 21.179], [3.953, 1.17, 21.217], [7.06, 3.475, 15.865], [8.009, 4.862, 18.579], [9.01, 6.524, 15.406], [5.574, 8.188, 15.151], [9.41, 8.098, 22.883], [8.658, 8.222, 19.062], [3.052, 4.6, 23.059], [0.194, 8.356, 19.803], [9.094, 9.903, 18.074], [2.456, 9.809, 21.297], [6.107, 4.525, 14.411], [1.74, 6.197, 18.166], [3.769, 9.374, 15.025], [4.909, 9.852, 20.741], [0.685, 1.098, 23.956], [1.453, 4.433, 16.875], [1.184, 9.64, 17.514], [5.345, 7.806, 17.739], [9.534, 6.342, 18.685], [1.724, 2.845, 23.107], [0.684, 8.092, 23.954], [7.188, 6.443, 19.505], [1.513, 9.926, 19.444], [3.498, 5.126, 16.473], [7.783, 7.609, 16.73], [2.623, 2.833, 21.299], [6.481, 9.924, 16.983], [7.033, 9.561, 19.515], [0.501, 8.4, 12.506], [0.553, 4.47, 20.346], [7.289, 3.796, 12.591], [1.339, 1.547, 11.086], [9.066, 0.308, 12.249], [3.782, 6.425, 18.01], [10.281, 9.917, 13.711], [3.207, 8.173, 13.319], [8.928, 6.118, 13.478], [4.265, 3.052, 14.148], [2.544, 2.771, 17.241], [9.088, 6.77, 11.588], [4.698, 0.485, 14.373], [10.424, 1.278, 14.52], [4.413, 6.25, 14.552], [0.377, 6.265, 15.938], [0.611, 1.357, 16.9], [1.135, 8.226, 16.17]]}, "structure_after_r2SCAN": {"cell_angstrom": [10.5, 10.5, 29.0], "elements": "O O Si O Si Si Si O O O O Si O O O O O O O Si O Si O Si O Si Si O O Si O Si O O O O O Si O O Si O Si Si O O Si O O O O Si Si O O O Si O Si O O O O O O O O Si O Si Si O O O O O Hf O O Hf Hf Hf O O Hf O O O O O Hf O O Hf Hf Hf Hf O O O O O Hf O Hf O O O Hf O O O O O O O Hf Hf Hf Hf Hf O Hf Hf O O O O O O Hf O O Hf O O O Hf O O Hf O O O O O O O Ca O O Zr Zr O O Ca O Zr O O Ca O Ca Zr", "tags": "10101110010010010110101010010010010000111011101000000100111001110110001011212111111121122221121212111121122121122222111111212111111121111221111111111111111111111111", "positions_angstrom": [[3.482, 1.12, 9.792], [4.858, 1.587, 7.513], [4.944, 6.836, 9.395], [4.294, 5.002, 6.591], [0.812, 3.25, 11.157], [2.534, 0.699, 11.036], [6.019, 8.724, 16.539], [9.667, 4.363, 5.995], [8.791, 8.791, 8.139], [2.076, 4.229, 10.955], [9.619, 6.216, 7.659], [8.195, 3.984, 6.616], [4.237, 5.82, 10.446], [8.882, 0.385, 5.044], [7.023, 5.058, 6.26], [10.335, 3.561, 9.906], [2.601, 3.229, 5.78], [8.348, 3.475, 14.136], [8.022, 2.527, 10.601], [2.325, 1.642, 5.88], [3.42, 1.044, 12.34], [7.65, 1.052, 5.89], [2.117, 9.635, 11.099], [9.894, 7.629, 8.395], [5.482, 9.822, 12.158], [5.708, 5.776, 6.848], [1.197, 8.036, 6.119], [2.018, 6.869, 11.312], [0.794, 8.129, 7.717], [0.125, 5.529, 6.565], [5.649, 8.085, 10.148], [8.999, 10.402, 8.145], [2.305, 1.253, 7.483], [9.467, 8.888, 15.009], [0.942, 1.291, 5.138], [7.701, 0.554, 7.442], [5.988, 5.991, 8.436], [3.509, 1.893, 8.39], [7.034, 10.483, 10.308], [7.682, 8.278, 11.664], [2.945, 5.526, 11.436], [0.524, 9.231, 5.267], [6.457, 9.155, 11.049], [5.017, 0.766, 12.752], [0.018, 3.479, 12.562], [8.339, 3.732, 8.213], [9.917, 3.116, 14.063], [3.242, 3.494, 8.4], [4.696, 9.592, 6.956], [5.389, 7.23, 6.186], [7.774, 2.646, 5.837], [4.857, 0.524, 6.255], [4.173, 8.086, 6.864], [8.351, 5.114, 10.717], [3.883, 7.493, 8.358], [3.593, 0.827, 5.271], [8.741, 3.805, 9.79], [2.768, 7.914, 16.053], [1.897, 8.306, 12.071], [1.544, 5.079, 7.225], [6.196, 0.616, 5.356], [0.324, 3.895, 15.162], [5.743, 2.155, 12.498], [10.03, 7.386, 9.96], [0.556, 6.672, 5.498], [9.383, 0.528, 9.575], [3.409, 5.162, 12.912], [10.387, 0.167, 5.624], [2.803, 8.039, 6.003], [2.924, 4.26, 6.995], [8.325, 0.895, 10.744], [10.269, 0.291, 7.234], [4.525, 3.243, 20.443], [7.901, 1.574, 20.999], [5.472, 4.991, 22.005], [10.148, 3.904, 17.934], [1.197, 6.738, 22.982], [4.361, 6.765, 20.547], [2.777, 1.034, 19.169], [0.254, 6.739, 19.736], [4.333, 10.302, 18.357], [9.658, 3.212, 19.791], [4.894, 2.966, 15.946], [7.884, 8.496, 21.011], [8.882, 1.489, 22.76], [5.193, 1.72, 18.404], [7.985, 5.327, 16.422], [5.47, 1.491, 22.012], [7.668, 3.239, 23.106], [2.527, 8.489, 22.943], [6.36, 6.744, 21.387], [3.39, 10.444, 16.662], [5.853, 4.63, 17.603], [1.197, 10.235, 22.985], [3.467, 8.489, 21.156], [6.36, 3.24, 21.387], [7.19, 1.185, 18.015], [7.666, 6.733, 23.102], [3.304, 4.996, 18.992], [1.42, 9.875, 14.619], [7.684, 3.239, 19.111], [0.043, 1.52, 19.35], [8.884, 4.989, 22.747], [7.82, 2.226, 16.51], [4.073, 3.383, 17.698], [2.523, 1.487, 22.933], [9.946, 3.231, 22.043], [2.826, 8.72, 19.107], [6.36, 10.241, 21.39], [7.843, 4.928, 20.961], [1.904, 6.828, 21.074], [7.666, 10.235, 23.112], [9.945, 6.737, 22.046], [9.944, 10.235, 22.055], [5.47, 8.491, 22.014], [0.157, 4.984, 23.819], [3.482, 4.928, 21.062], [3.429, 1.557, 21.088], [6.765, 3.799, 15.72], [7.563, 5.265, 18.475], [8.704, 6.9, 15.384], [5.311, 8.398, 15.121], [8.882, 8.489, 22.755], [8.21, 8.638, 18.942], [2.525, 4.991, 22.931], [-0.279, 8.744, 19.706], [8.679, 10.363, 18.065], [1.948, 10.188, 21.172], [5.859, 4.73, 14.196], [1.341, 6.608, 18.064], [3.544, 9.618, 14.906], [4.406, 10.242, 20.619], [0.157, 1.489, 23.829], [1.115, 4.772, 16.785], [0.744, 10.009, 17.363], [4.98, 8.204, 17.71], [9.084, 6.745, 18.55], [1.196, 3.236, 22.98], [0.156, 8.484, 23.827], [6.72, 6.816, 19.402], [1.041, 10.314, 19.299], [3.19, 5.41, 16.482], [7.468, 8.023, 16.761], [2.086, 3.221, 21.169], [6.096, 10.305, 16.876], [6.543, 9.976, 19.39], [0.279, 8.398, 12.49], [0.019, 4.909, 20.291], [7.045, 3.983, 12.406], [1.245, 1.678, 11.115], [8.902, 0.458, 12.179], [3.406, 6.828, 18.004], [10.106, 10.149, 13.631], [3.002, 8.307, 13.254], [8.662, 6.366, 13.512], [4.068, 3.188, 13.915], [2.15, 3.077, 17.1], [9.11, 6.963, 11.646], [4.745, 0.584, 14.322], [10.187, 1.528, 14.43], [4.16, 6.434, 14.549], [0.066, 6.596, 15.862], [0.044, 1.751, 16.828], [0.893, 8.517, 16.114]]}, "run_times": ["melt and quench of 2 cells with the learned potential PET-MAD, 64 runs (164 atoms): 1,963 to 5,732 s each on 4 vCPUs (AMD EPYC, Intel Xeon).", "r²SCAN relaxation, 127 runs (164 atoms): 104 to 916 s each on 16 vCPUs (AMD EPYC, Intel Xeon).", "HSE06 single point, 4 runs (164 atoms): 477 to 692 s each on 16 vCPUs (AMD EPYC, Intel Xeon)."]}